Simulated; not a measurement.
{"formula": "K2Cu2GeS4", "space_group": "P2/c", "property": "elastic stiffness", "method": {"name": "r²SCAN, from the stresses under strains of about 1% with the atoms relaxed, at 0 K", "program": "dft", "known_error": "In our tests of r²SCAN on semiconductors and insulators without moments, the bulk modulus was typically 6% from the measured one (167 crystals), and the shear modulus 4%, mostly too high (57)."}, "notes": ["The constants are the independent ones, in Voigt's notation, with x along a and y in the plane of a and b.", "The first three moduli are a polycrystal's, as Hill's means of Reuss's and Voigt's bounds, and they give the sound speeds and the Debye temperature. The hydrostatic bulk modulus is a single crystal's, in the limit of zero pressure. The minimum conductivity is Cahill's estimate of what vibrations alone would carry in the same solid fully disordered, at high temperature, and isn't the crystal's.", "An elastically stable crystal can still have unstable vibrations.", "The remaining notes are on the crystal's structure and ground state.", "r²SCAN puts Cu's and Ag's filled d levels too high, so such a compound's gap is typically 0.6 to 1.1 eV too narrow, and can close."], "structure": {"cell": {"a": 7.082, "b": 5.337, "c": 11.118, "beta": 112.91}, "sites": [["K", "2a", 0, 0, 0], ["K", "2e", 0, 0.4742, 0.25], ["Cu", "4g", 0.5009, 0.2474, 0.028], ["Ge", "2f", 0.5, 0.7472, 0.25], ["S", "4g", 0.2955, 0.0313, 0.821], ["S", "4g", 0.2967, 0.4749, 0.5775]], "relaxed_in": "r²SCAN", "starting_structure": "a calculated one from the Open Quantum Materials Database"}, "values": {"bulk_modulus_GPa": 37.3, "shear_modulus_GPa": 17.8, "young_modulus_GPa": 46.0, "poisson_ratio": 0.29, "elastically_stable": true, "elastic_constants_GPa": {"C11": 55.0, "C12": 25.2, "C13": 24.0, "C22": 57.4, "C23": 34.0, "C33": 59.0, "C44": 27.3, "C55": 17.2, "C66": 22.1, "C15": 5.7, "C25": -4.8, "C35": -7.6, "C46": -2.7}, "density_g_per_cm3": 3.49, "hydrostatic_bulk_modulus_GPa": 37.1, "bulk_modulus_bounds_GPa": [37.1, 37.5], "shear_modulus_bounds_GPa": [16.4, 19.2], "universal_anisotropy_index": 0.88, "bulk_over_shear_modulus": 2.1, "young_moduli_along_x_y_z_GPa": [36.9, 34.5, 34.4], "linear_compressibilities_along_x_y_z_per_TPa": [10.6, 8.04, 8.3], "longitudinal_sound_speed_km_per_s": 4.18, "transverse_sound_speed_km_per_s": 2.26, "mean_sound_speed_km_per_s": 2.52, "debye_temperature_K": 270, "minimum_lattice_thermal_conductivity_W_per_m_K": 0.63}, "ground_state": {"method": "r²SCAN", "program": "dft", "energy_above_hull_meV_per_atom": 8, "magnetic_order": "none"}, "run_times": {"this_property": ["r²SCAN relaxation in a fixed cell for the elastic constants, 9 runs (18 atoms, 48 k-points): from 8 s (3 steps) to 24 s (5 steps) on 16 vCPUs (AMD EPYC), summing to 2.7 min."]}}